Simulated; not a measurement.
{"material": "amorphous Zn₅₅Si₂₆Sn₁₉ oxide", "family": "amorphous oxide semiconductors", "design": {"base": "Zn", "second": "Sn", "second_percent": 19, "third": "Si", "third_percent": 26, "fourth": null, "fourth_percent": 0}, "nominal_atomic_percent": {"O": 59.18, "Si": 10.61, "Sn": 7.76, "Zn": 22.45}, "method": "One cell of this glass, which learned potentials quenched from the melt and DFT then relaxed. One cell's values scatter about the glass's. Springs kept the hot anions from pairing. So fast a quench leaves more disorder than a real glass has, and the composition may really crystallise or unmix. VASP then calculated the cells in r²SCAN+rVV10 at one k-point, without spin. A cell counts as relaxed if no force is over 0.15 eV/Å. A learned potential proposes how the ions follow a strain or a field, and directions in which it slides are pinned. That can leave one cell's modulus a fifth too high. The moduli are Voigt's averages, an upper bound. Neighbours are counted within 1.32 times the cation's usual distance to its three nearest anions, and their means are over the cations. The mean bond length averages each kind of bond's median. The formation energy is from the elements' crystals and molecules, whose runs had their own cutoff and k-meshes, with no correction. The electrons' responses are plain r²SCAN's. The spectrum is of independent electrons on a finer mesh, with the empty bands raised by HSE06's shift. Tauc's line is fitted where α is 30,000 to 200,000 per cm, and no gap is given where it ends well below the cells' lowest transitions. The index is at 633 nm, from ε∞ in a finite field, with that spectrum's dispersion.", "check_against_measurements": {"summary": "Against measurements on dense films and bulk glasses of oxides and oxynitrides, this method's mean error, and its root-mean-square error in a change, were: density 1% low and 5% (45 cases); Young's modulus 18% low and 21% (29 cases); index 1% high and 3% (34 cases); dielectric constant κ 3% low and 37% (76 cases); Tauc gap 13% low and 23% (31 cases, and 1 with no value). Over amorphous materials of all sorts, they were 1% high and 2% for 50 bond lengths, and 1% high and 13% for 53 coordination numbers. No formation energy or thermal conductivity was compared.", "properties": {"density": {"bar": "met", "least_change_taken_as_resolved": "12%"}, "Young's modulus": {"bar": "missed, with an error in a change of 21% (23% among films), against a bar of 11% and 64% for predicting no change", "least_change_taken_as_resolved": "26%"}, "refractive index": {"bar": "missed, with an error in a change of 4.1% among films, against a bar of 3.5% and 19% for predicting no change", "least_change_taken_as_resolved": "7%"}, "dielectric constant κ": {"bar": "missed, with an error in a change of 37% (45% among films), against a bar of 15% and 90% for predicting no change", "least_change_taken_as_resolved": "57%"}, "mean bond length": {"bar": "missed, with an error in a change of 2.7% among films, against a bar of 2% and 22% for predicting no change", "least_change_taken_as_resolved": "4%"}, "mean coordination number": {"bar": "missed, with an error in a change of 13% (15% among films), against a bar of 10% and 69% for predicting no change", "least_change_taken_as_resolved": "17%"}}}, "atoms_in_the_cell": {"O": 61, "Si": 11, "Sn": 8, "Zn": 23}, "density_g_per_cm3": 4.797, "youngs_modulus_gpa": 91.55, "mean_coordination": 4.548, "mean_bond_length_angstrom": 1.927, "formation_energy_ev_per_atom": -2.057, "bulk_modulus_gpa": 86.233, "shear_modulus_gpa": 34.598, "failures": [], "structure_from_the_learned_potential": {"cubic_cell_side_angstrom": 10.919, "positions_angstrom": {"O": [[10.419, 4.086, 10.901], [9.867, 9.736, 6.166], [5.383, 1.672, 5.078], [1.119, 3.676, 3.8], [9.205, 3.043, 8.811], [9.788, 7.729, 10.197], [4.98, 5.674, 1.9], [3.824, 0.603, 7.103], [5.386, 3.428, 6.96], [0.798, 3.811, 8.55], [4.523, 8.477, 0.569], [2.111, 4.397, 0.947], [1.631, 7.533, 10.211], [7.874, 2.044, 6.753], [9.588, 6.389, 5.55], [9.735, 10.735, 0.822], [0.354, 8.677, 1.618], [10.849, 2.05, 2.044], [1.516, 9.6, 5.796], [7.809, 4.635, 7.239], [3.934, 7.704, 4.385], [2.209, 10.655, 1.102], [4.76, 0.249, 1.814], [7.607, 9.205, 0.108], [4.244, 6.226, 10.108], [0.505, 9.334, 8.834], [2.386, 2.826, 5.889], [0.137, 6.865, 8.002], [8.26, 2.049, 3.67], [1.729, 5.503, 5.758], [2.551, 7.229, 1.868], [5.81, 6.039, 7.015], [5.506, 0.935, 8.971], [7.22, 0.921, 0.926], [7.601, 4.293, 1.078], [2.866, 2.127, 1.797], [6.11, 8.553, 2.629], [7.874, 10.228, 3.353], [6.62, 10.604, 6.178], [4.733, 3.386, 0.405], [2.948, 7.864, 7.164], [6.266, 4.373, 9.264], [9.555, 4.35, 3.223], [10.032, 3.581, 6.317], [0.675, 0.638, 7.248], [3.248, 10.201, 9.273], [7.251, 8.029, 4.922], [6.956, 4.984, 4.594], [2.757, 0.41, 3.667], [8.615, 10.586, 8.7], [0.18, 1.63, 9.938], [8.706, 7.816, 2.68], [2.97, 1.945, 9.184], [3.623, 4.452, 4.2], [5.72, 3.131, 2.92], [8.124, 7.762, 7.496], [10.873, 0.845, 4.729], [6.629, 6.832, 10.732], [0.126, 6.104, 2.033], [0.844, 7.564, 3.968], [5.569, 8.381, 8.982]], "Si": [[7.508, 8.655, 3.482], [10.627, 3.171, 9.614], [5.207, 7.536, 10.305], [0.282, 7.806, 9.339], [1.02, 7.428, 2.35], [2.223, 4.144, 4.937], [6.186, 4.593, 7.73], [3.217, 0.57, 2.095], [3.896, 0.674, 8.753], [8.766, 3.255, 7.276], [0.247, 10.685, 5.907]], "Sn": [[0.237, 4.064, 1.821], [7.573, 3.891, 2.987], [7.613, 6.385, 5.966], [2.236, 7.604, 5.357], [4.464, 7.44, 2.515], [9.395, 8.782, 0.976], [5.964, 4.945, 0.199], [5.969, 1.367, 7.028]], "Zn": [[7.88, 0.258, 10.251], [6.162, 9.99, 1.201], [4.717, 7.524, 7.533], [8.807, 0.895, 2.161], [0.537, 0.697, 0.715], [0.282, 5.101, 7.109], [10.013, 7.91, 6.721], [9.915, 2.683, 4.592], [2.514, 6.015, 0.059], [5.325, 3.676, 4.873], [1.216, 1.628, 3.474], [5.718, 1.987, 1.298], [10.438, 0.139, 8.786], [2.906, 2.888, 10.825], [3.507, 1.175, 5.263], [3.884, 3.958, 2.286], [2.161, 9.617, 7.741], [6.995, 0.652, 4.473], [1.71, 2.3, 7.652], [9.814, 6.295, 3.656], [8.041, 9.789, 7.036], [2.638, 9.17, 10.845], [7.771, 8.018, 9.393]]}}, "structure_relaxed_by_dft": {"cubic_cell_side_angstrom": 10.897, "positions_angstrom": {"O": [[10.383, 4.087, 10.88], [9.842, 9.722, 6.128], [5.347, 1.65, 5.05], [1.12, 3.671, 3.78], [9.192, 3.0, 8.793], [9.772, 7.71, 10.186], [4.996, 5.664, 1.924], [3.808, 0.582, 7.094], [5.375, 3.403, 6.949], [0.785, 3.832, 8.519], [4.512, 8.462, 0.587], [2.099, 4.374, 0.962], [1.627, 7.51, 10.201], [7.841, 2.028, 6.728], [9.596, 6.342, 5.578], [9.728, 10.724, 0.775], [0.358, 8.685, 1.628], [10.801, 2.049, 2.03], [1.515, 9.587, 5.775], [7.801, 4.61, 7.245], [3.911, 7.741, 4.375], [2.209, 10.626, 1.093], [4.764, 0.246, 1.807], [7.598, 9.188, 0.099], [4.24, 6.207, 10.107], [0.509, 9.34, 8.843], [2.389, 2.819, 5.869], [0.138, 6.872, 7.983], [8.233, 2.049, 3.654], [1.717, 5.499, 5.744], [2.544, 7.196, 1.877], [5.803, 6.019, 7.02], [5.516, 0.918, 8.944], [7.216, 0.939, 0.912], [7.587, 4.304, 1.088], [2.846, 2.108, 1.832], [6.108, 8.52, 2.639], [7.876, 10.207, 3.31], [6.592, 10.556, 6.134], [4.705, 3.382, 0.422], [2.932, 7.847, 7.163], [6.256, 4.338, 9.262], [9.531, 4.354, 3.223], [10.007, 3.554, 6.298], [0.674, 0.65, 7.219], [3.242, 10.179, 9.272], [7.292, 8.011, 4.925], [6.942, 4.98, 4.607], [2.744, 0.354, 3.665], [8.595, 10.614, 8.644], [0.228, 1.648, 9.914], [8.701, 7.784, 2.667], [2.982, 1.952, 9.167], [3.618, 4.473, 4.192], [5.708, 3.128, 2.928], [8.113, 7.733, 7.494], [10.861, 0.854, 4.695], [6.621, 6.82, 10.713], [0.111, 6.107, 2.005], [0.823, 7.534, 3.969], [5.549, 8.377, 8.969]], "Si": [[7.513, 8.632, 3.475], [10.613, 3.177, 9.591], [5.194, 7.532, 10.292], [0.285, 7.8, 9.325], [1.01, 7.419, 2.347], [2.215, 4.145, 4.924], [6.173, 4.569, 7.727], [3.217, 0.541, 2.1], [3.897, 0.666, 8.747], [8.747, 3.226, 7.261], [0.246, 10.674, 5.879]], "Sn": [[0.216, 4.071, 1.822], [7.552, 3.897, 2.996], [7.613, 6.363, 5.976], [2.223, 7.601, 5.355], [4.451, 7.43, 2.517], [9.38, 8.78, 0.973], [5.945, 4.94, 0.205], [5.947, 1.337, 6.989]], "Zn": [[7.829, 0.272, 10.195], [6.187, 9.977, 1.228], [4.703, 7.508, 7.528], [8.826, 0.938, 2.122], [0.552, 0.696, 0.703], [0.229, 5.115, 7.057], [9.999, 7.912, 6.703], [9.892, 2.671, 4.572], [2.503, 5.989, 0.064], [5.296, 3.665, 4.876], [1.23, 1.629, 3.439], [5.716, 1.99, 1.306], [10.417, 0.164, 8.772], [2.882, 2.863, 10.819], [3.474, 1.136, 5.251], [3.866, 3.958, 2.285], [2.16, 9.611, 7.726], [6.962, 0.644, 4.42], [1.705, 2.317, 7.637], [9.802, 6.297, 3.668], [8.019, 9.764, 7.013], [2.627, 9.135, 10.827], [7.77, 7.954, 9.388]]}}, "run_times": ["melt and quench on the learned potential PET-MAD-S 1.6 (with VASP's single points, to correct its pressure), 6 runs (100 to 103 atoms): 2,381 to 4,966 s each on 16 vCPUs (AMD EPYC, Intel Xeon).", "r²SCAN+rVV10 relaxation in VASP, 6 runs (100 to 103 atoms): 890 to 3,503 s each on 16 vCPUs (AMD EPYC, Intel Xeon).", "r²SCAN response to a field in VASP, 4 runs (100 to 103 atoms): 1,060 to 2,227 s each on 16 vCPUs (AMD EPYC, Intel Xeon).", "r²SCAN+rVV10 force constants in VASP, 4 runs (100 to 103 atoms): 1,301 to 2,050 s each on 16 vCPUs (AMD EPYC, Intel Xeon).", "r²SCAN+rVV10 elastic constants in VASP, 6 runs (100 to 103 atoms): 2,731 to 5,883 s each on 16 vCPUs (AMD EPYC, Intel Xeon).", "HSE06 levels in VASP, 4 runs (100 to 103 atoms): 271 to 451 s each on 16 vCPUs (AMD EPYC, Intel Xeon).", "r²SCAN optical spectrum in VASP, 4 runs (100 to 103 atoms): 1,856 to 3,448 s each on 16 vCPUs (AMD EPYC)."]}